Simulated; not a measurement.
{"formula": "RbIn2Sn2Br7", "space_group": "Imm2", "property": "band gap", "method": {"name": "HSE06, without phonons or spin–orbit coupling, but for the values that name the coupling", "program": "dft", "known_error": "In our tests on 31 oxides and halides of Zn, Cd, Ga, In, Ge, Sn or Sb, HSE06's gap was nearly always narrower than the measured one, by 0.55 eV on average."}, "notes": ["The change that spin–orbit coupling makes to the gap is from HSE06 made self-consistent with it.", "If this is a halide perovskite, its gap with the coupling is far too narrow: in our tests by 0.5 eV with germanium, and in static cubic cells by 1.1 to 2.1 with tin and 1.5 with lead.", "Coordinates of k are in the reciprocal axes of the conventional cell."], "structure": {"cell": {"a": 5.79, "b": 23.911, "c": 6.365}, "sites": [["Rb", "2a", 0, 0, 0], ["In", "4d", 0, 0.2894, 0.4435], ["Sn", "4d", 0, 0.3844, 0.0542], ["Br", "2b", 0, 0.5, 0.1606], ["Br", "4d", 0, 0.1149, 0.5809], ["Br", "4d", 0, 0.2624, 0.9008], ["Br", "4d", 0, 0.4132, 0.6438]], "relaxed_in": "r²SCAN+rVV10", "starting_structure": "a calculated one from the Alexandria database"}, "values": {"band_gap_eV": 1.93, "gap_type": "direct", "valence_top_at": "zone-boundary point k = (0.5, 0.5, 0.5)", "conduction_bottom_at": "zone-boundary point k = (0.5, 0.5, 0.5)", "least_direct_gap_eV": 1.93, "band_gap_with_spin_orbit_eV": 1.75, "least_direct_gap_with_spin_orbit_eV": 1.75}, "ground_state": {"method": "r²SCAN+rVV10", "program": "dft", "energy_above_hull_meV_per_atom": 78, "band_gap_eV": 1.63, "band_gap_with_spin_orbit_eV": 1.46, "magnetic_order": "none"}, "notes_on_the_results": {"notes": ["The valence bands are as high at the zone-boundary point k = (0.5, 0, 0.5), to within 0.01 eV."]}, "run_times": {"this_property": ["HSE06 single point with band energies, 2 runs (12 atoms): 15 s (9 k-points, bands at 2 k-points) and 34 s (25 k-points, bands at 4 k-points) on 16 vCPUs (Intel Xeon).", "HSE06+SOC single point with band energies (12 atoms, 9 k-points, bands at 2 k-points): 41 s on 16 vCPUs (AMD EPYC).", "Together these used 24 vCPU-minutes."]}}